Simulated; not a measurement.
{"formula": "LaSb3Te6", "space_group": "P2_1/m", "property": "point defect", "of": {"defect": "Pm on La's site"}, "method": {"name": "HSE06 supercell at one k-point, with the atoms held where r²SCAN+rVV10 left them after a search in PBEsol, and corrected for its size, with the 4f electrons of Pm held in the core, as many as Pm³⁺ has", "program": "VASP 6.6.1, with our DFT code for the band gap and the permittivities, and pydefect 0.10.1 for the correction", "known_error": "This sort of defect wasn't checked systematically, but donors' levels deeper than 0.1 eV were 0.3 eV from measured ones on average, and anion vacancies' 0.5 eV; any level at which the 4f shell of Pm gains or loses an electron is missing, and so is any charge that needs one."}, "notes": ["Charges from +2 to −2 were calculated, in a supercell of 60 atoms whose images lie 12.9 Å apart. There, at one mean-value k-point, away from Γ, VASP relaxed 15 defect structures with PBEsol, and then, with r²SCAN+rVV10, the best at each charge that the defect held. A relaxation stops, often at its first step in the second functional, once it is predicted to gain under 4 meV more in the first or 8 meV in the second, and that gain is counted. One that runs out of steps may have up to 50 meV left. The size correction (after Kumagai and Oba) uses a static permittivity of 23 to 55 by axis.", "The 4f electrons of Pm are held in the core, so any band edge, level or trapping that they would bring is left out.", "An electron that might trap itself beside it wasn't sought. Only the nearest neighbours are listed, so longer bonds may be left out.", "The remaining notes are on the crystal's structure and ground state.", "Without spin–orbit coupling, a narrow gap in r²SCAN+rVV10 of a compound of Sb, Te, Hg or Tl can be too wide as well as too narrow.", "With spin–orbit coupling a gap in r²SCAN+rVV10 is usually too narrow, so it needn't be nearer the real one than the gap without."], "caution": "The crystal's structure or ground state is in some doubt; see the notes after the results.", "values": {"host_band_gap_eV": 0.83, "stable_charges": [0], "transition_levels": []}, "structure": {"cell": {"a": 13.04, "b": 4.298, "c": 13.028, "beta": 109.71}, "sites": [["La", "2e", 0.1941, 0.25, 0.0425], ["Sb", "2e", 0.3466, 0.25, 0.4537], ["Sb", "2e", 0.6073, 0.25, 0.1432], ["Sb", "2e", 0.9508, 0.25, 0.6917], ["Te", "2e", 0.1286, 0.25, 0.476], ["Te", "2e", 0.2346, 0.25, 0.798], ["Te", "2e", 0.5659, 0.25, 0.3867], ["Te", "2e", 0.6013, 0.25, 0.9208], ["Te", "2e", 0.756, 0.25, 0.7456], ["Te", "2e", 0.9743, 0.25, 0.1141]], "relaxed_in": "r²SCAN+rVV10", "starting_structure": "a guess, made by putting other elements into a known structure and scaling its cell"}, "ground_state": {"method": "r²SCAN+rVV10", "program": "our DFT code", "energy_above_hull_meV_per_atom": 33, "magnetic_order": "none"}, "notes_on_the_results": {"notes": ["VASP then ran HSE06 on one of the defect's structures and on the perfect cell, with the atoms held. Those are the states that were stable in r²SCAN or might become so, and the hybrid hasn't tested any other charge. The valence-band top is the perfect cell's highest level, moved by r²SCAN's step from its k-point to the true top, and the gap of 0.8 eV is HSE06's by our DFT code. These values leave out spin–orbit coupling, which narrows the ground state's gap by 0.18 eV.", "The defect is neutral at every Fermi level, with no level found in the gap. No positive state was found to be stable in the gap. No negative state was found to be stable in the gap.", "Counting from the valence-band top, the study from r²SCAN+rVV10's energies, in the same gap, has no level in the gap.", "At a charge of 0, it has 8 Te at 3.22 to 3.34 Å, where La had 8 Te at 3.25 to 3.40 Å.", "The remaining notes are on the crystal's structure and ground state.", "The ground state's band edges weren't searched for again with spin–orbit coupling, so its gap with that may be too wide."]}, "run_times": {"this_property": ["Our DFT code, r²SCAN single point (20 atoms, 18 k-points): 24 s on 4 vCPUs (AMD EPYC).", "Our DFT code, r²SCAN single point (20 atoms, 56 k-points): 14 s on 16 vCPUs (AMD EPYC).", "Our DFT code, r²SCAN single point with band energies, 5 runs (20 atoms): from 13 s (36 k-points, bands at 4 k-points) to 44 s (40 k-points, bands at 86 k-points) on 16 vCPUs, summing to 2.1 min.", "Our DFT code, HSE06 single point with band energies (20 atoms, 18 k-points, bands at 3 k-points): 3.8 min on 32 vCPUs (Intel Xeon).", "Our DFT code, r²SCAN DFPT Γ-point phonons, permittivity and Born charges with their ground state (20 atoms, 56 k-points, 312-point k-mesh for the density and further k-points of its own for the field's response): 5.5 min on 32 vCPUs (AMD EPYC).", "pydefect, finite-size charge corrections, 12 runs: 2 to 3 s each on 4 vCPUs (AMD EPYC), summing to 32 s.", "Its runs, timed or not, include those on the perfect crystal, and the semilocal search for the defect's structures."]}}